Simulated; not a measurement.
{"formula": "SrP3", "space_group": "C2/m", "property": "Seebeck coefficient against doping and temperature", "of": {"carriers": "electrons"}, "method": {"name": "Boltzmann equation at a constant relaxation time, on r²SCAN's bands with spin–orbit coupling", "program": "The DFT code and BoltzTraP2 26.3.1", "known_error": "In our tests on 18 doped crystals with gaps under 1 eV in r²SCAN, it missed 76 measured coefficients by 24 μV/K in the median, and nine in ten by under 100. Our checks add no k-points between the lines that a note describes, so a value can occasionally be off by several times what they show, above all where many bands cross near an edge, as in a supercell."}, "notes": ["The undoped values hang on the gap, and the coefficient above all on the assumption that electrons and holes have the same relaxation time. At 300 K they hold only for a perfect crystal, since a real one's defects can outnumber so few carriers.", "Each mass is that of one parabolic band with as many electrons and the same conductivity or Seebeck coefficient. Those are of the electrons alone, and count the undoped crystal's own among them.", "The values without an axis are for grains of all orientations side by side. In so low a symmetry the axes are the conductivity's principal ones, which are found anew at each doping and temperature.", "While one sign of carrier conducts, the coefficient depends on how the relaxation time changes with energy, and not on its length. The second set of values has scattering in proportion to the density of states, which in doped crystals missed measurements by more, nearly always falling short, and sometimes had the wrong sign.", "Doping only moves the Fermi level in the static crystal's bands, which is crude at 10²¹ per cm³. Phonon drag and polarons are left out, and whether the crystal can be so doped or so heated isn't calculated."], "caution": "Some of these results are doubtful; see the notes after them.", "values": {"net_doping_per_cm3": [1e+18, 1e+19, 1e+20, 1e+21], "seebeck_coefficient_microvolt_per_K": {"300 K": [-432, -243, -107, -25], "600 K": [-480, -358, -184, -54], "900 K": [-148, -340, -234, -81]}, "seebeck_coefficient_with_scattering_by_density_of_states_microvolt_per_K": {"300 K": [-368, -178, -42, -15], "600 K": [-442, -270, -105, -27], "900 K": [-267, -301, -156, -41]}, "seebeck_coefficient_by_axis_microvolt_per_K": {"best conducting": {"300 K": [-426, -236, -98, -31], "600 K": [-444, -348, -177, -61], "900 K": [-44, -303, -232, -87]}, "second": {"300 K": [-425, -235, -109, -14], "600 K": [-504, -356, -214, -43], "900 K": [-374, -423, -254, -75]}, "third": {"300 K": [-483, -298, -137, -22], "600 K": [-582, -395, -169, -42], "900 K": [-378, -365, -212, -64]}}, "conductivity_over_relaxation_time_1e18_per_ohm_m_s": {"300 K": [0.067, 0.67, 6.3, 46], "600 K": [0.071, 0.62, 5.9, 45], "900 K": [0.38, 0.69, 5.5, 43]}, "conductivity_over_relaxation_time_by_axis_1e18_per_ohm_m_s": {"best conducting": {"300 K": [0.13, 1.3, 11, 81], "600 K": [0.13, 1.1, 10, 79], "900 K": [0.77, 1.3, 9.5, 77]}, "second": {"300 K": [0.047, 0.47, 4.2, 38], "600 K": [0.045, 0.4, 4.2, 37], "900 K": [0.2, 0.46, 4.1, 35]}, "third": {"300 K": [0.022, 0.23, 3.4, 20], "600 K": [0.035, 0.33, 3.2, 19], "900 K": [0.16, 0.35, 2.8, 17]}}, "undoped_seebeck_coefficient_microvolt_per_K": {"300 K": -161, "600 K": -110, "900 K": -98}, "undoped_seebeck_coefficient_with_scattering_by_density_of_states_microvolt_per_K": {"300 K": -819, "600 K": -392, "900 K": -246}, "undoped_seebeck_coefficient_by_axis_microvolt_per_K": {"best conducting": {"300 K": -16, "600 K": 15, "900 K": 12}, "second": {"300 K": -430, "600 K": -296, "900 K": -332}, "third": {"300 K": -901, "600 K": -606, "900 K": -387}}, "undoped_conductivity_over_relaxation_time_1e18_per_ohm_m_s": {"300 K": 4e-05, "600 K": 0.031, "900 K": 0.36}, "undoped_conductivity_over_relaxation_time_by_axis_1e18_per_ohm_m_s": {"best conducting": {"300 K": 8.7e-05, "600 K": 0.067, "900 K": 0.76}, "second": {"300 K": 2.4e-05, "600 K": 0.016, "900 K": 0.18}, "third": {"300 K": 8.5e-06, "600 K": 0.011, "900 K": 0.14}}, "undoped_carriers_of_each_sign_per_cm3": {"300 K": 350000000000000.0, "600 K": 3.1e+17, "900 K": 3.9e+18}, "fermi_level_above_the_conduction_band_bottom_eV": {"300 K": [-0.06, 0.01, 0.11, 0.36], "600 K": [-0.18, -0.07, 0.08, 0.36], "900 K": [-0.23, -0.15, 0.03, 0.34]}, "conductivity_mass_in_electron_masses": {"300 K": [0.42, 0.42, 0.45, 0.61], "600 K": [0.45, 0.46, 0.48, 0.63], "900 K": [0.5, 0.5, 0.51, 0.66]}, "seebeck_mass_in_electron_masses": {"300 K": [0.62, 0.64, 0.84, 0.84], "600 K": [0.8, 0.81, 0.9, 0.91], "900 K": [0.89, 0.89, 0.93, 0.94]}, "highest_power_factor_over_relaxation_time_1e10_W_per_m_K2_s": {"300 K": 8.1, "600 K": 23, "900 K": 37}, "doping_at_that_power_factor_per_cm3": {"300 K": 2e+20, "600 K": 2e+20, "900 K": 3e+20}, "seebeck_coefficient_at_that_power_factor_microvolt_per_K": {"300 K": -79, "600 K": -129, "900 K": -149}, "with_a_coefficient_of_at_least_100_microvolt_per_K": {"highest_power_factor_over_relaxation_time_1e10_W_per_m_K2_s": {"300 K": 7.6}, "doping_at_that_power_factor_per_cm3": {"300 K": 1e+20}, "seebeck_coefficient_at_that_power_factor_microvolt_per_K": {"300 K": -100}}, "gap_of_these_bands_eV": 0.58}, "structure": {"cell": {"a": 11.533, "b": 7.442, "c": 8.612, "beta": 103.82}, "sites": [["Sr", "4i", 0.0423, 0, 0.2401], ["Sr", "4i", 0.2933, 0, 0.7234], ["P", "4i", 0.3275, 0, 0.3396], ["P", "4i", 0.4154, 0, 0.1338], ["P", "8j", 0.0976, 0.263, 0.5235], ["P", "8j", 0.1513, 0.2476, 0.987]], "relaxed_in": "r²SCAN", "starting_structure": "a calculated one from the Materials Project"}, "ground_state": {"method": "r²SCAN", "program": "dft", "energy_above_hull_meV_per_atom": 0, "magnetic_order": "none"}, "notes_on_the_results": {"notes": ["The undoped crystal's own electrons and holes change the coefficient by 10 μV/K or more up to 10¹⁸ per cm³ at 600 K and up to 10¹⁹ at 900 K, and the second set's often at heavier doping and lower temperature too. Those values hang on the gap, and on giving electrons and holes the same relaxation time. r²SCAN usually makes a gap too narrow. HSE06 gives these bands a gap of 0.96 eV.", "The bands have a gap of 0.58 eV, against a gap of 0.58 eV without spin–orbit coupling.", "Within 0.3 eV of their bottom, the conduction bands have minima at Γ (one valley) and at the zone-boundary point k = (1, 0, −0.5) (one valley, 0.08 eV higher). Here k is in the reciprocal axes of the conventional cell. Valleys with a barrier of under 15 meV between them count as one. Where two bands cross, the interpolation can make the crossing look like a valley.", "The sums count the calculated bands' states within 1.2 eV of the band edges, with BoltzTraP2's limit on the Fermi function's argument (fd._FD_XMAX) set to 60. For the second set, our script finds the mean squared velocity at each energy in bins of 0.005 meV, on up to eight randomly shifted k-meshes.", "BoltzTraP2 interpolated the bands from 876 k-points that symmetry leaves distinct, and misses further points near the edges by about 1 meV. The crystal's lattice planes lie up to 8.4 Å apart, so each k-point near a band edge was put on a line of 16 across the zone, at right angles to those planes. As a check, the sums were repeated with lines of half as many, and with a Fourier series that is smoother from one line to the next, each time with other random shifts. That changes the given tables of Seebeck coefficients and conductivities by 1% or less, with a coefficient's size taken as at least 86 μV/K and at most 500.", "The highest power factor is sought among the dopings of 10¹⁷ to 10²¹ per cm³ that give the coefficient the carriers' own sign, and leave the Fermi level within 0.5 eV of the gap. At 300 K its coefficient is under 100 μV/K in size, so the carriers' own conduction of heat would leave a poor thermoelectric.", "The remaining notes are on the crystal's structure and ground state.", "At its size, the gap in r²SCAN is typically 20 to 40% too narrow, by our tests, and can be under half the real one."]}, "run_times": {"this_property": ["r²SCAN+SOC single point with band energies, 3 runs (16 atoms, 60 k-points): from 26 s (bands at 42 k-points) to 1.7 min (bands at 254 k-points) on 16 vCPUs (AMD EPYC), summing to 3.2 min.", "r²SCAN+SOC single point with band energies, 2 runs (16 atoms, 60 k-points): 3.9 min (bands at 228 k-points) and 4.6 min (bands at 229 k-points) on 16 vCPUs (Intel Xeon).", "BoltzTraP2, band interpolation and Boltzmann transport, 3 runs (16 atoms, 11 bands): from 13 s to 15 s (both of those: 876 irreducible k-points) on 4 vCPUs (AMD EPYC), summing to 42 s.", "BoltzTraP2, band interpolation and search for valleys (16 atoms, 11 bands, 425 irreducible k-points): 3 s on 4 vCPUs (AMD EPYC).", "Together these used 3.2 vCPU-hours."]}}